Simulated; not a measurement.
{"material": "ZrO2 with La on 12.5% of the cation sites and compensating vacancies on 3.12% of the O sites, with the dopants clustered on neighbouring sites, stress-free", "series": ["ZrO2 with 4 La on cation sites and 2 anion vacancies, in a cell of 32 formula units, stress-free: the dopants' arrangement changes", "ZrO2 with 4 X on cation sites and 2 anion vacancies, in a cell of 32 formula units, with the dopants clustered on neighbouring sites, stress-free: the element X changes"], "method": "Plane-wave PAW DFT in our DFT code, with static nuclei, in a neutral periodic cell of 32 formula units, Zr28La4O62. Structures were searched with the learned potential PET-MAD, which also proposed the steps, and relaxed on r²SCAN+rVV10's forces at the k-point (¼, ¼, ¼). Values in r²SCAN, PBEsol and LDA are each relaxed again in that functional, on its own lattice, and HSE06's are single points on the r²SCAN+rVV10 structures. Energies, gaps and charges are taken on four k-points that include Γ, after a search for lower electronic states, which also tries spin in the main method, and in the others if the gap is narrow. A gap is between the last filled and the first empty level there, a defect's included. The smooth cutoff is centred at 570 eV, or 510 eV in HSE06. The cell's edges are free and its angles held. The polar phase's long axis is a, its polar and spacer layers alternate along b, and its polar axis is c. Space groups are those of the pure oxides. The starting state was tested for a plateau by relaxing its atoms further, towards 0.001 eV/Å, and then its cell if they moved, and any fall of over 0.5 meV per formula unit was kept. The reversed states and any minimum on a route weren't tested so. Coordinations are Hoppe's effective ones, with their weighted bond lengths. The dopants' and vacancies' sites aren't searched again in the reversed state, so it can differ in energy. Uniform reversal is a climbing elastic band on which the rows of anions along c are held in step, as is the ions' net shift along a and b. The atoms are otherwise free. A barrier is its top over the starting state. That top wasn't tested for a second unstable direction, so a lower way may lie beside it. The polarisation is half the charge that a reversal moves along c, by Berry phases. Those phases, and the images' and the reversed state's energies, are at (¼, ¼, ¼). The steepest slope is the field along c at which the band's own path would run downhill throughout. Nothing is relaxed in a field, so it only estimates the intrinsic coercive field. Real films switch by nuclei and moving walls, at lower fields.", "known_errors": ["The checks against measurements give mean differences, for r²SCAN+rVV10 unless another method is named. Our marks were set beforehand. A value's is in brackets, and changes between compositions or stresses have to be within 50% of their size, with 80% going the right way.", "The polarisation by the tetragonal route, against spontaneous ones inferred from Y-doped HfO2 films: 12% off on 3 values (mark 20%). This met our marks.", "That polarisation, against √3 times the remanent one of (111) HfO2 films with Ce, Y or Zr: 2.1 times as large on 5 values (mark 20%); the changes are 46% off; 2 of 2 go the right way. This missed our marks. A remanent value counts only the part of a film that is polar and switches.", "The steepest slope of a uniform reversal's energy against its polarisation, on the route where it's least, against the coercive fields along c of (111) HfO2 films with Ce, Y or Zr: 7.7 times as large on 5 values (mark 50%). This missed our marks. Films switch by nuclei and moving walls.", "Barriers have no measured values. Other dopants weren't checked, nor the effects of vacancies or strain.", "VASP's r²SCAN+rVV10 differs by 4% on 22 barriers (of 74 meV per formula unit on average).", "In undoped crystals, on 24 barriers (of 106 meV per formula unit on average), the differences from the RPA are 5% for r²SCAN+rVV10, 7% for r²SCAN, 5% for PBEsol, 9% for LDA and 12% for HSE06.", "The free path is searched twice, the second time harder, and the lower sound one is kept. ", "Our DFT code warns that the Berry phases' mesh is coarse, but 2×2×4 k-points changed 15 polarisations by 0.3% at most.", "Another quasi-random arrangement of the dopants changed 48 uniform barriers by 11% on average, and 37 meV per formula unit at most."], "doubts": ["Some of these results are doubtful; see the notes after them."], "starting_state": {"r²SCAN+rVV10": {"a_b_c_A": [5.298, 5.138, 5.184], "volume_per_cation_site_A3": 35.28, "by_element": {"La": {"coordination": 6.8, "bond_A": 2.405, "bader_charge_e": 2.14}, "Zr": {"coordination": 6.4, "bond_A": 2.141, "bader_charge_e": 2.68}, "O": {"coordination": 3.2, "bond_A": 2.156, "bader_charge_e": -1.35}}, "mean_anion_shifts_from_fluorite_A": {"tetragonal_along_a": 0.295, "polar_along_c": 0.206, "antipolar_along_c": 0.195}}, "gap_eV": {"r²SCAN+rVV10": 4.01, "HSE06": 5.09}}, "uniform_reversal": {"by the tetragonal structure": {"motion": "The threefold oxygens go back through their fluorite sites, and the same layers end polar.", "no_band_to_a_reversed_state": "In r²SCAN+rVV10 the reversed state distorted past our own limits for counting it as that phase, or changed its variant. It ended 0.38 Å rms from the pure polar phase, with 8 atoms over 0.7 Å from its sites, and 48% of the way to the tetragonal phase.", "r²SCAN+rVV10": {"tetragonal_minimum": "a distorted one, in which only 52% of the Hf and Zr that could have eight bonds keep them", "anions'_mean_travel_against_the_cations_A": 0.206, "effective_charge_of_an_anion_over_that_travel_e": -2.07, "images": {"charge_switched_uC_per_cm2": [0.0, 4.8, 9.8, 14.6, 23.5, 31.7, 37.6], "energy_meV_per_formula_unit": [0.0, 2.6, 6.5, 7.3, 4.8, -0.4, -2.8], "largest_force_left_eV_per_A": 0.05}}, "top": {"r²SCAN+rVV10": {"a_b_c_A": [5.269, 5.151, 5.174], "volume_per_cation_site_A3": 35.11, "by_element": {"La": {"coordination": 7.2, "bond_A": 2.416, "bader_charge_e": 2.14}, "Zr": {"coordination": 6.4, "bond_A": 2.145, "bader_charge_e": 2.68}, "O": {"coordination": 3.2, "bond_A": 2.161, "bader_charge_e": -1.35}}, "mean_anion_shifts_from_fluorite_A": {"tetragonal_along_a": 0.259, "polar_along_c": 0.121, "antipolar_along_c": 0.102}}, "gap_eV": {"r²SCAN+rVV10": 4.11, "HSE06": 5.22}}}, "with the layers changing roles": {"motion": "The spacer layers turn polar as the polar ones turn into spacers. Halfway is the Pbcn structure, or the tetragonal one where the antipolar shift vanishes.", "no_band_to_a_reversed_state": "In r²SCAN+rVV10 the reversed state relaxed to a structure nearer to the tetragonal phase. It ended 0.26 Å rms from the pure tetragonal phase, with 3 atoms over 0.7 Å from its sites, and 12% of the way to the polar phase."}, "across the cation planes": {"motion": "The threefold oxygens go on through a plane of cations, by the Pbcm structure. That moves charge the opposite way to the other two routes.", "no_band_to_a_reversed_state": "In r²SCAN+rVV10 the reversed state relaxed to a structure nearer to the tetragonal phase. It ended 0.29 Å rms from the pure tetragonal phase, with 2 atoms over 0.7 Å from its sites, and 20% of the way to the antipolar phase."}}, "notes_on_the_results": {"doubts": ["The cell that is listed as the polar phase is strongly distorted, and lies 33% of the way to the tetragonal phase. The other energies count from it.", "In LDA, the polar phase relaxed to a structure nearer to the tetragonal phase. It ended 0.26 Å rms from the pure tetragonal phase, with 3 atoms over 0.7 Å from its sites, and 15% of the way to the polar phase."]}, "run_times": ["tighter r²SCAN+rVV10 relaxations of the phases in our DFT code, 5 runs (94 atoms): 46 to 248 s each on 8 vCPUs (AMD EPYC, Intel Xeon).", "one route's r²SCAN+rVV10 relaxations and elastic bands in our DFT code, with starts and steps from PET-MAD, 3 runs (94 atoms): 406 to 1,771 s each on 8 vCPUs (AMD EPYC, Intel Xeon).", "r²SCAN+rVV10 single points in our DFT code, with a search for lower electronic states and Bader charges (94 atoms): 1,070 s on 8 vCPUs (Intel Xeon).", "the phases, bands and saddle relaxed again in r²SCAN, in our DFT code, with steps from PET-MAD (94 atoms): 528 s on 8 vCPUs (Intel Xeon).", "tighter r²SCAN relaxations of the phases in our DFT code (94 atoms): 599 s on 8 vCPUs (AMD EPYC).", "r²SCAN single points in our DFT code, with a search for lower electronic states (94 atoms): 262 s on 8 vCPUs (AMD EPYC).", "the phases, bands and saddle relaxed again in PBEsol, in our DFT code, with steps from PET-MAD (94 atoms): 228 s on 8 vCPUs (Intel Xeon).", "tighter PBEsol relaxations of the phases in our DFT code (94 atoms): 462 s on 8 vCPUs (Intel Xeon).", "PBEsol single points in our DFT code, with a search for lower electronic states (94 atoms): 111 s on 8 vCPUs (Intel Xeon).", "the phases, bands and saddle relaxed again in LDA, in our DFT code, with steps from PET-MAD (94 atoms): 844 s on 8 vCPUs (Intel Xeon).", "tighter LDA relaxations of the phases in our DFT code (94 atoms): 159 s on 8 vCPUs (Intel Xeon).", "LDA single points in our DFT code, with a search for lower electronic states (94 atoms): 138 s on 8 vCPUs (Intel Xeon).", "HSE06 single points in our DFT code, with a search for lower electronic states (94 atoms): 38 s on one H100.", "r²SCAN+rVV10 single points in our DFT code, with a search for lower electronic states and Berry phases (94 atoms): 367 s on 8 vCPUs (Intel Xeon)."]}